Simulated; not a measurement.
{"formula": "K2Si4O9", "space_group": "P-1", "property": "Bader charges", "method": {"name": "r²SCAN, with Bader's analysis of the density", "program": "our DFT code", "known_error": "In our tests on over 100 crystals, our DFT code's and VASP's mean charges of an element differed by 0.01 e in the median, and by about 0.3 e at most, in perchlorates, where our DFT code's match a calculation with all the electrons."}, "notes": ["Sites are numbered by element in the order of the structure's list, and are given only where an element's atoms differ by 0.05 e or more.", "A Bader charge is not an oxidation state: in a salt it's usually smaller, and in an alloy it also counts how the atoms share the space.", "Our own script averages the atoms' charges, and gives any maximum of the density on a bond between two like atoms of a non-metal or metalloid to those atoms.", "The remaining notes are on the crystal's structure and ground state.", "The gap in r²SCAN is typically 20 to 30% too narrow, by our tests."], "structure": {"cell": {"a": 4.936, "b": 8.368, "c": 12.13, "alpha": 70.93, "beta": 89.74, "gamma": 89.05}, "sites": [["K", "2i", 0.2364, 0.4348, 0.1385], ["K", "2i", 0.2576, 0.9127, 0.6524], ["Si", "2i", 0.2048, 0.9418, 0.1459], ["Si", "2i", 0.2098, 0.6991, 0.3993], ["Si", "2i", 0.2842, 0.3174, 0.4462], ["Si", "2i", 0.2945, 0.8302, 0.9373], ["O", "2i", 0.0996, 0.2713, 0.5662], ["O", "2i", 0.1076, 0.9942, 0.86], ["O", "2i", 0.2317, 0.2052, 0.368], ["O", "2i", 0.2425, 0.8074, 0.0761], ["O", "2i", 0.2424, 0.5206, 0.3757], ["O", "2i", 0.2485, 0.6649, 0.9073], ["O", "2i", 0.2858, 0.8495, 0.2812], ["O", "2i", 0.3924, 0.1046, 0.0923], ["O", "2i", 0.4022, 0.7096, 0.5039]], "relaxed_in": "r²SCAN", "starting_structure": "a calculated one from the Materials Project"}, "values": {"mean_charges_e": {"K": 0.88, "Si": 3.34, "O": -1.68}, "charges_of_unlike_sites_e": {"O1": -1.7, "O2": -1.69, "O3": -1.63, "O4": -1.69, "O5": -1.7, "O6": -1.63, "O7": -1.69, "O8": -1.69, "O9": -1.7}, "mean_basin_volumes_Å3": {"K": 20.7, "Si": 2.8, "O": 18.5}}, "ground_state": {"method": "r²SCAN", "program": "our DFT code", "energy_above_hull_meV_per_atom": 0, "magnetic_order": "none"}, "notes_on_the_results": {"notes": ["The basins leave out 7% of the cell, where the density is under 0.001 electrons per bohr³."]}, "run_times": {"this_property": ["Our DFT code, r²SCAN single point with Bader charges (30 atoms, 96 k-points): 27 s on 16 vCPUs (AMD EPYC)."]}}